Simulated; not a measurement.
{"formula": "Ba4Si3Br2", "space_group": "P2_1/c", "property": "electric field gradients and quadrupole couplings", "method": {"name": "r²SCAN+rVV10", "program": "dft", "known_error": "In our tests on 74 crystals, 83 quadrupole couplings of various elements lay typically 10% from the measured ones, and within 25% four times in five, though small ones can be far off."}, "notes": ["The gradients are for atoms at rest. Vzz is the tensor's principal value of largest size. A coupling is the size of eQVzz/h, for the isotope's tabulated quadrupole moment Q (Stone, IAEA, INDC(NDS)-0833, 2021). A site's number counts its element's sites in the structure's order."], "caution": "Some of these results are doubtful; see the notes after them.", "values": {"sites": {"Ba1": {"Vzz_1e21_V_per_m2": 6.14, "asymmetry": 0.79, "isotope": "137Ba", "quadrupole_coupling_size_MHz": 35.0, "highest_NQR_line_MHz": 19.3}, "Ba2": {"Vzz_1e21_V_per_m2": -4.36, "asymmetry": 0.76, "isotope": "137Ba", "quadrupole_coupling_size_MHz": 24.9, "highest_NQR_line_MHz": 13.6}, "Ba3": {"Vzz_1e21_V_per_m2": 9.44, "asymmetry": 0.99, "isotope": "137Ba", "quadrupole_coupling_size_MHz": 53.9, "highest_NQR_line_MHz": 31.1}, "Ba4": {"Vzz_1e21_V_per_m2": -6.69, "asymmetry": 0.1, "isotope": "137Ba", "quadrupole_coupling_size_MHz": 38.2, "highest_NQR_line_MHz": 19.1}, "Si1": {"Vzz_1e21_V_per_m2": 2.02, "asymmetry": 0.43}, "Si2": {"Vzz_1e21_V_per_m2": -3.63, "asymmetry": 0.31}, "Si3": {"Vzz_1e21_V_per_m2": -2.59, "asymmetry": 0.31}, "Br1": {"Vzz_1e21_V_per_m2": -5.3, "asymmetry": 0.19, "Vzz_axis": "at 89° to its shortest bond (to Ba)", "isotope": "79Br", "quadrupole_coupling_size_MHz": 39.6, "highest_NQR_line_MHz": 19.9}, "Br2": {"Vzz_1e21_V_per_m2": 4.08, "asymmetry": 0.14, "Vzz_axis": "at 43° to its shortest bond (to Ba)", "isotope": "79Br", "quadrupole_coupling_size_MHz": 30.5, "highest_NQR_line_MHz": 15.3}}}, "structure": {"cell": {"a": 15.03, "b": 8.83, "c": 8.817, "beta": 101.93}, "sites": [["Ba", "4e", 0.044, 0.2114, 0.0215], ["Ba", "4e", 0.1478, 0.558, 0.8734], ["Ba", "4e", 0.332, 0.6634, 0.2654], ["Ba", "4e", 0.3504, 0.1768, 0.1195], ["Si", "4e", 0.0884, 0.5631, 0.2409], ["Si", "4e", 0.1868, 0.5678, 0.4933], ["Si", "4e", 0.1999, 0.1321, 0.8042], ["Br", "4e", 0.3676, 0.9939, 0.4488], ["Br", "4e", 0.4925, 0.6394, 0.6335]], "relaxed_in": "r²SCAN+rVV10", "starting_structure": "a measured one from the Crystallography Open Database"}, "ground_state": {"method": "r²SCAN+rVV10", "program": "dft", "energy_above_hull_meV_per_atom": 0, "magnetic_order": "none"}, "notes_on_the_results": {"notes": ["By Löwdin's projections, Br1's p orbital along the axis of Vzz holds 1.82 electrons, and the two across it 1.77 each on average; Br2's p orbital along the axis of Vzz holds 1.78 electrons, and the two across it 1.82 each on average. These counts move charge from anions to cations, so they compare only between sites with like neighbours, and to about 0.03 electron. In our tests an imbalance of under 0.2 electron followed the gradient poorly.", "Where the asymmetry is near 1, Vzz's sign and axis say little.", "The remaining notes are on the crystal's structure and ground state.", "In r²SCAN+rVV10, a gap as narrow as this crystal's is often half the real one, or less."]}, "run_times": {"this_property": ["r²SCAN+rVV10 single point with electric field gradients (36 atoms, 36 k-points): 35 s on 16 vCPUs (AMD EPYC).", "r²SCAN+rVV10 single point (36 atoms, 36 k-points): 54 s on 16 vCPUs (AMD EPYC).", "Together these used 24 vCPU-minutes."]}}